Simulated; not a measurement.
{"series": "Exchange of dmpd in Ru(dmpd)Z with NH3, in the gas", "what_changes": "the ligand Z, which stays", "about": "These values are gathered from the members' own records, and the series may have further members that aren't given here. A pair of members is compared in the methods that have both. The methods disagree on it if two put it in opposite orders, each by more than any stated margin, and it's otherwise too close to tell if one is within that margin. Signs are counted likewise. A percentage is null where the mean size is within the margin. Agreement between methods doesn't show that they're right.", "quantities": [{"quantity": "the reaction's enthalpy at 298 K, in kJ/mol", "methods_and_checks": ["Single points, in Gaussian bases, on PBE0-D3(BJ) structures, with shared vibrational and spin–orbit terms. CCSD(T) is in a triple-zeta basis, with MP2's correction to quadruple zeta. A member may never have been made. The check that follows covers only the members that are marked as within it. On 30 measured exchange enthalpies (nearly all the mean, per ligand, of replacing all of a centre's halides, methyls or hydrides with HF or water), ωB97M-V is off by a mean of 5 kJ/mol (11%), and passes the marks that were set beforehand."], "members": [{"member": "RuCp(dmpd) (Z = Cp)", "ωB97M-V": 211.4, "PBE0-D3(BJ)": 215.3, "r²SCAN-D4": 213.8, "ωB97M(2)": 243.4, "CCSD(T)": 229.7}, {"member": "Ru(MeCp)(dmpd) (Z = MeCp, methylcyclopentadienyl)", "ωB97M-V": 211.1, "PBE0-D3(BJ)": 213.7, "r²SCAN-D4": 210.6, "ωB97M(2)": 241.7, "CCSD(T)": 227.7}, {"member": "Ru(EtCp)(dmpd) (Z = EtCp, ethylcyclopentadienyl)", "ωB97M-V": 212.1, "PBE0-D3(BJ)": 214.5, "r²SCAN-D4": 211.1, "ωB97M(2)": 242.8, "CCSD(T)": 228.6}, {"member": "Ru(dmpd)2 (Z = dmpd, 2,4-dimethylpentadienyl)", "ωB97M-V": 172.5, "PBE0-D3(BJ)": 165.8, "r²SCAN-D4": 161.1, "ωB97M(2)": 203.4, "CCSD(T)": 185.2}], "agreement": {"margin": 4.0, "all methods": {"on_each_member's_sign": {"agree": 4, "disagree": 0}, "on_each_pair's_order": {"agree": 3, "disagree": 0, "too_close_to_tell": 3}}, "PBE0-D3(BJ) against ωB97M-V": {"on_each_member's_sign": {"agree": 4, "disagree": 0}, "on_each_pair's_order": {"agree": 3, "disagree": 0, "too_close_to_tell": 3}, "mean_difference": 0.55, "mean_absolute_difference_as_percent_of_the_mean_size": 1.9, "mean_absolute_difference_in_changes_between_members_as_percent_of_their_mean_size": 26.9}, "r²SCAN-D4 against ωB97M-V": {"on_each_member's_sign": {"agree": 4, "disagree": 0}, "on_each_pair's_order": {"agree": 3, "disagree": 0, "too_close_to_tell": 3}, "mean_difference": -2.62, "mean_absolute_difference_as_percent_of_the_mean_size": 1.9, "mean_absolute_difference_in_changes_between_members_as_percent_of_their_mean_size": 35.2}, "ωB97M(2) against ωB97M-V": {"on_each_member's_sign": {"agree": 4, "disagree": 0}, "on_each_pair's_order": {"agree": 3, "disagree": 0, "too_close_to_tell": 3}, "mean_difference": 31.1, "mean_absolute_difference_as_percent_of_the_mean_size": 15.4, "mean_absolute_difference_in_changes_between_members_as_percent_of_their_mean_size": 3.7}, "CCSD(T) against ωB97M-V": {"on_each_member's_sign": {"agree": 4, "disagree": 0}, "on_each_pair's_order": {"agree": 3, "disagree": 0, "too_close_to_tell": 3}, "mean_difference": 16.0, "mean_absolute_difference_as_percent_of_the_mean_size": 7.9, "mean_absolute_difference_in_changes_between_members_as_percent_of_their_mean_size": 14.2}}}, {"quantity": "the saddle point's enthalpy over the separate reactants at 298 K, in kJ/mol", "methods_and_checks": ["Single points, in Gaussian bases, on PBE0-D3(BJ) structures, with shared vibrational and spin–orbit terms. CCSD(T) is in a triple-zeta basis, with MP2's correction to quadruple zeta. A member may never have been made. The check that follows covers only the members that are marked as within it. A check on 9 measured activation energies (of β-hydride elimination from alkyls of B, Al and Ga, and of the decay of SiH4, Si2H6 and GeH4) missed its marks, as only 5 gave a saddle in PBE0. With ωB97M-V added for such saddles, 9 of the same cases give one, and ωB97M-V is off by a mean of 10 kJ/mol (6.3%), and most on Si2H6, whose saddle lies under its products. Its changes between like molecules are 83% off, and too few are clear for a verdict. Any complex of the two reactants isn't calculated here. Where a Lewis acid meets a base such as NH3 or H2O, the barrier from their complex can be higher by 100 kJ/mol or more."], "members": [{"member": "RuCp(dmpd) (Z = Cp)", "note": "In enthalpy the saddle lies below the separate products, so parting those takes more than this barrier.", "ωB97M-V": 108.4, "PBE0-D3(BJ)": 86.1, "r²SCAN-D4": 68.4, "ωB97M(2)": 106.1, "CCSD(T)": 104.4}, {"member": "Ru(MeCp)(dmpd) (Z = MeCp, methylcyclopentadienyl)", "note": "In enthalpy the saddle lies below the separate products, so parting those takes more than this barrier.", "ωB97M-V": 107.4, "PBE0-D3(BJ)": 85.2, "r²SCAN-D4": 66.9, "ωB97M(2)": 104.7, "CCSD(T)": 103.2}, {"member": "Ru(EtCp)(dmpd) (Z = EtCp, ethylcyclopentadienyl)", "note": "In enthalpy the saddle lies below the separate products, so parting those takes more than this barrier.", "ωB97M-V": 109.5, "PBE0-D3(BJ)": 87.5, "r²SCAN-D4": 70.3, "ωB97M(2)": 107.9, "CCSD(T)": 106.5}, {"member": "Ru(dmpd)2 (Z = dmpd, 2,4-dimethylpentadienyl)", "note": "In enthalpy the saddle lies below the separate products, so parting those takes more than this barrier.", "ωB97M-V": 87.2, "PBE0-D3(BJ)": 62.5, "r²SCAN-D4": 43.8, "ωB97M(2)": 83.3, "CCSD(T)": 81.4}], "agreement": {"margin": 4.0, "all methods": {"on_each_member's_sign": {"agree": 4, "disagree": 0}, "on_each_pair's_order": {"agree": 3, "disagree": 0, "too_close_to_tell": 3}}, "PBE0-D3(BJ) against ωB97M-V": {"on_each_member's_sign": {"agree": 4, "disagree": 0}, "on_each_pair's_order": {"agree": 3, "disagree": 0, "too_close_to_tell": 3}, "mean_difference": -22.8, "mean_absolute_difference_as_percent_of_the_mean_size": 22.1, "mean_absolute_difference_in_changes_between_members_as_percent_of_their_mean_size": 12.1}, "r²SCAN-D4 against ωB97M-V": {"on_each_member's_sign": {"agree": 4, "disagree": 0}, "on_each_pair's_order": {"agree": 3, "disagree": 0, "too_close_to_tell": 3}, "mean_difference": -40.8, "mean_absolute_difference_as_percent_of_the_mean_size": 39.5, "mean_absolute_difference_in_changes_between_members_as_percent_of_their_mean_size": 19.3}, "ωB97M(2) against ωB97M-V": {"on_each_member's_sign": {"agree": 4, "disagree": 0}, "on_each_pair's_order": {"agree": 3, "disagree": 0, "too_close_to_tell": 3}, "mean_difference": -2.63, "mean_absolute_difference_as_percent_of_the_mean_size": 2.5, "mean_absolute_difference_in_changes_between_members_as_percent_of_their_mean_size": 10.8}, "CCSD(T) against ωB97M-V": {"on_each_member's_sign": {"agree": 4, "disagree": 0}, "on_each_pair's_order": {"agree": 3, "disagree": 0, "too_close_to_tell": 3}, "mean_difference": -4.25, "mean_absolute_difference_as_percent_of_the_mean_size": 4.1, "mean_absolute_difference_in_changes_between_members_as_percent_of_their_mean_size": 12.7}}}]}